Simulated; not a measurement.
{"material": "amorphous SiO₂/largely crystalline HfO₂ with an oxide layer of Ba, at 10.9×10¹⁴ cations/cm²", "family": "thinner and thicker dipole layers between amorphous silica and largely crystalline hafnia", "design": {"dopant": "Ba", "codopant": null, "share": 50, "cations": 12}, "added_cations_1e14_per_cm2": {"Ba": 10.88}, "method": "Learned potentials made this structure. NEP89 quenched the two films, and PET-MAD relaxed them, and then, with every mass set to 25 u, melted the middle of the stack at 5000 K, held it at 3200 K for 4.5 ps, cooled it to 1400 K in 9 ps and then to 100 K, and relaxed it. r²SCAN at 500 eV (PAW, Γ point, dipole correction) then relaxed it for up to 12 steps, towards 0.12 eV/Å. Atoms tagged 0 stayed where the potentials put them, and those tagged 2 moved as one body. The undoped stacks' and crystalline oxides' values were calculated beforehand in the DFT code, with the same PAW files. A threshold shift is the vacuum step of a blank, which is the same stack with a layer of HfO₂, less this stack's. The blank's layer has as many cations as this one. What HSE06 adds to the blank is taken from a blank with eight. No cell was tested for whether bonds still join the silica to the hafnia.", "check_against_measurements": "At this dose the method failed its check. With La, Al and Y, mean shifts from the blank were 0.37 V off, where predicting no shift gives 0.29, though the three came out in the measured order. From the stack with no layer, which wasn't the check's zero, they were 0.20 V off. The measured values were interpolated or scaled from other doses, and the other elements and quantities are unchecked at this one. No measured shift was compared for Ba.", "limits": "There is no silicon channel, gate metal or fixed charge, and the layer was put at the interface by hand. The potentials have no explicit long-range electrostatics. PET-MAD's energies favour large dipoles more than r²SCAN's do, so it probably exaggerates differences between layers. The slab's free faces can set its gap. The melt's height is fixed by an assumed volume for each oxide, which the added thickness mostly repeats.", "note": "This is one small glass. Its step scatters from glass to glass by 0.6 to 1.2 V, depending on the layer, so only the mean of many is a prediction. A state's shares are as the DFT code divides it among the atoms, and another division would give other shares.", "zero_of_the_shifts": "The blank only adds HfO₂ to HfO₂, which should shift nothing, yet its vacuum step lies 0.41 ± 0.05 V from that of the stack with no layer, for an unknown cause. So the zero of these shifts is unsure by about that much, and those from the blank were mostly more negative than the measured ones.", "threshold_shift_of_all_cells_V": {"mean": -1.905, "standard_error": 0.092, "cells": 128, "mean_from_the_stack_with_no_layer": -1.495}, "r2SCAN": {"vacuum_step_hafnia_less_silica_eV": 0.445, "slab_gap_eV": 3.535, "highest_filled_state_shares": {"O": 0.95, "Si": 0.0, "Hf": 0.04, "Ba": 0.01}, "lowest_empty_state_shares": {"O": 0.7, "Si": 0.19, "Hf": 0.01, "Ba": 0.1}, "threshold_shift_V": -2.421, "largest_force_left_eV_per_angstrom": 0.471, "dopants": {"Ba": {"effective_coordination_number": 5.53, "oxygen_bond_angstrom": 2.692, "share_of_its_oxygens_on_Si": 0.38, "share_of_its_oxygens_on_Hf": 0.62}}, "Si_O_Si_bridges": 43, "oxygens_on_one_Si": 10, "O_O_bonds": 0}, "structure_from_the_learned_potentials": {"cell_angstrom": [10.5, 10.5, 31.0], "elements": "O O Si O Si O O O O O Si Si O O O O O O O Si O O Si O O O O O Si O O O O Si O Si O Si O O Si O O O Si O O O Si O Si Si Si Si Si O O O O O O O O O Si Si Si Si O Si O Si Hf O O O Hf Hf O O O O O O Hf Hf O O O O O O O O O O O O O O O Hf Hf O O Hf Hf O O Hf Hf O O O Hf O O Hf Hf Hf O Hf O O O O O Hf O O Hf Hf O Hf O O O O Hf Hf O O Hf Hf O Ba O O Ba Ba Ba Ba Ba O O O O Ba O Ba O Ba Ba O Ba Ba O O", "tags": "000100110111100000111011001101010000010101100100101111111100111110000000112212212121222121111221222222112111122221221122112121122211211112121112111111111111111111111111", "positions_angstrom": [[3.497, 2.172, 6.168], [4.709, 10.22, 8.495], [0.591, 2.062, 8.53], [7.395, 2.559, 9.078], [2.102, 1.363, 6.178], [1.678, 7.81, 5.07], [0.841, 2.148, 10.136], [4.376, 4.653, 12.725], [9.574, 1.588, 8.186], [8.641, 0.799, 10.534], [6.839, 3.944, 9.597], [8.89, 6.344, 14.508], [4.392, 5.169, 15.216], [1.025, 2.388, 5.513], [9.637, 4.157, 6.261], [4.038, 8.484, 5.722], [7.383, 0.137, 8.137], [5.687, 0.768, 6.328], [2.121, 4.095, 14.081], [4.164, 4.41, 11.149], [8.808, 5.682, 12.875], [10.448, 8.305, 8.803], [4.555, 1.0, 9.464], [7.973, 4.563, 10.595], [1.365, 6.654, 7.451], [8.922, 6.267, 7.882], [9.46, 6.612, 10.516], [2.356, 7.847, 9.741], [2.509, 8.99, 5.828], [5.529, 0.958, 10.74], [2.26, 10.498, 5.303], [2.936, 3.355, 10.977], [4.19, 7.248, 8.099], [8.236, 1.189, 9.005], [9.948, 6.637, 5.536], [6.011, 10.142, 7.47], [7.526, 5.428, 5.841], [3.867, 7.216, 9.663], [5.747, 3.474, 6.243], [5.539, 3.843, 10.548], [4.978, 2.168, 6.783], [7.721, 8.128, 9.443], [10.025, 7.488, 14.462], [4.911, 2.234, 8.426], [9.001, 5.64, 6.39], [5.04, 8.084, 10.349], [5.216, 6.1, 6.203], [1.629, 1.094, 7.727], [8.254, 5.931, 11.404], [0.963, 3.523, 7.89], [3.317, 5.202, 14.006], [9.137, 7.359, 9.074], [5.992, 0.244, 12.148], [2.217, 1.846, 11.025], [6.626, 8.158, 10.674], [3.748, 5.751, 10.33], [2.855, 6.685, 13.562], [1.94, 1.331, 12.477], [6.573, 4.87, 8.296], [2.074, 9.091, 7.381], [7.17, 1.227, 12.729], [3.072, 0.898, 10.047], [9.358, 2.609, 12.57], [4.876, 10.401, 13.222], [8.779, 1.156, 12.176], [6.244, 4.941, 6.689], [4.938, 7.596, 6.731], [1.471, 7.997, 8.376], [6.199, 8.6, 7.003], [1.042, 6.544, 5.852], [1.518, 5.007, 5.568], [0.704, 3.779, 6.288], [10.402, 7.924, 22.023], [7.454, 7.031, 14.856], [6.345, 6.527, 24.114], [9.845, 4.004, 23.925], [6.291, 10.35, 21.382], [8.094, 5.412, 24.407], [8.09, 9.291, 25.86], [8.039, 0.568, 22.295], [6.345, 4.003, 23.923], [8.818, 2.923, 20.73], [2.844, 6.527, 24.116], [4.805, 9.673, 19.912], [4.594, 5.413, 24.406], [1.093, 0.164, 24.392], [8.098, 6.852, 25.927], [9.724, 6.698, 20.686], [9.844, 1.284, 24.106], [4.287, 7.755, 21.53], [9.784, 9.448, 21.057], [2.805, 1.188, 20.482], [3.174, 0.663, 17.197], [4.592, 9.292, 25.864], [4.594, 6.851, 25.93], [3.164, 3.84, 21.22], [6.341, 9.255, 23.911], [4.592, 4.038, 25.876], [9.844, 6.53, 24.105], [4.592, 1.596, 25.921], [9.844, 9.258, 23.909], [6.345, 8.002, 25.497], [3.015, 6.05, 21.43], [4.499, 0.285, 22.27], [2.844, 9.253, 23.91], [6.397, 1.791, 17.702], [9.886, 0.996, 21.501], [1.203, 0.296, 22.311], [6.373, 5.975, 20.017], [1.093, 5.412, 24.405], [9.844, 8.0, 25.492], [1.095, 4.038, 25.877], [1.094, 1.596, 25.923], [10.226, 0.936, 19.499], [2.844, 8.001, 25.497], [2.843, 1.279, 24.105], [0.572, 2.79, 21.793], [1.116, 0.203, 17.586], [9.844, 2.746, 25.504], [6.344, 2.745, 25.503], [5.364, 3.166, 18.627], [9.657, 2.733, 18.826], [8.093, 4.038, 25.879], [8.051, 5.399, 22.273], [2.842, 4.003, 23.921], [4.764, 5.442, 22.342], [1.75, 7.977, 21.336], [4.592, 0.163, 24.391], [1.089, 6.851, 25.927], [6.344, 1.279, 24.108], [4.24, 9.66, 17.979], [2.434, 2.253, 22.086], [8.094, 1.596, 25.925], [3.067, 9.616, 21.007], [10.231, 9.246, 17.524], [0.689, 2.241, 17.524], [1.054, 5.587, 22.272], [1.092, 9.291, 25.863], [9.855, 4.663, 21.403], [8.094, 0.166, 24.391], [2.316, 9.418, 18.99], [6.104, 10.27, 17.37], [6.194, 6.833, 21.695], [2.844, 2.745, 25.501], [6.898, 6.787, 11.507], [8.764, 9.559, 15.318], [4.207, 8.035, 16.927], [9.495, 10.459, 12.978], [6.736, 3.845, 14.271], [0.01, 2.745, 15.085], [6.233, 3.418, 21.217], [5.149, 5.762, 17.87], [2.818, 3.204, 18.815], [8.273, 2.443, 17.449], [9.11, 4.944, 15.263], [10.496, 4.462, 19.414], [3.02, 5.919, 19.48], [0.549, 4.424, 11.945], [6.804, 9.38, 11.681], [8.22, 9.076, 19.026], [7.085, 8.566, 21.263], [1.208, 9.167, 13.306], [0.944, 7.085, 18.624], [5.824, 2.242, 15.862], [3.55, 1.599, 14.797], [5.033, 7.876, 14.517], [6.862, 0.896, 19.813], [0.951, 0.214, 15.567]]}, "structure_after_r2SCAN": {"cell_angstrom": [10.5, 10.5, 31.0], "elements": "O O Si O Si O O O O O Si Si O O O O O O O Si O O Si O O O O O Si O O O O Si O Si O Si O O Si O O O Si O O O Si O Si Si Si Si Si O O O O O O O O O Si Si Si Si O Si O Si Hf O O O Hf Hf O O O O O O Hf Hf O O O O O O O O O O O O O O O Hf Hf O O Hf Hf O O Hf Hf O O O Hf O O Hf Hf Hf O Hf O O O O O Hf O O Hf Hf O Hf O O O O Hf Hf O O Hf Hf O Ba O O Ba Ba Ba Ba Ba O O O O Ba O Ba O Ba Ba O Ba Ba O O", "tags": "000100110111100000111011001101010000010101100100101111111100111110000000112212212121222121111221222222112111122221221122112121122211211112121112111111111111111111111111", "positions_angstrom": [[3.497, 2.172, 6.168], [4.709, 10.22, 8.495], [0.591, 2.062, 8.53], [7.399, 2.555, 9.002], [2.102, 1.363, 6.178], [1.678, 7.81, 5.07], [0.844, 2.097, 10.116], [4.624, 4.47, 12.626], [9.574, 1.588, 8.186], [8.677, 0.802, 10.511], [6.81, 3.901, 9.567], [9.292, 6.369, 14.394], [5.15, 5.287, 14.943], [1.025, 2.388, 5.513], [9.637, 4.157, 6.261], [4.038, 8.484, 5.722], [7.383, 0.137, 8.137], [5.687, 0.768, 6.328], [2.679, 4.124, 14.389], [4.19, 4.42, 11.089], [8.683, 5.75, 12.862], [10.448, 8.305, 8.803], [4.596, 1.012, 9.478], [7.891, 4.486, 10.622], [1.365, 6.654, 7.451], [8.922, 6.267, 7.882], [9.438, 6.565, 10.482], [2.369, 7.852, 9.741], [2.509, 8.99, 5.828], [5.71, 0.866, 10.628], [2.26, 10.498, 5.303], [2.801, 3.586, 10.953], [4.19, 7.248, 8.099], [8.236, 1.189, 9.005], [9.948, 6.637, 5.536], [6.011, 10.142, 7.47], [7.526, 5.428, 5.841], [3.908, 7.274, 9.669], [5.747, 3.474, 6.243], [5.44, 3.73, 10.381], [4.978, 2.168, 6.783], [7.736, 8.138, 9.378], [10.441, 7.399, 13.89], [4.911, 2.234, 8.426], [9.001, 5.64, 6.39], [5.068, 8.198, 10.307], [5.216, 6.1, 6.203], [1.629, 1.094, 7.727], [8.236, 5.869, 11.353], [0.963, 3.523, 7.89], [3.856, 5.163, 13.994], [9.142, 7.352, 9.068], [6.12, 0.176, 12.058], [2.188, 2.045, 11.046], [6.661, 8.141, 10.616], [3.878, 5.844, 10.385], [3.23, 6.561, 13.451], [1.97, 1.585, 12.53], [6.573, 4.87, 8.296], [2.074, 9.091, 7.381], [7.263, 1.155, 12.683], [3.177, 1.07, 10.192], [9.332, 2.718, 12.513], [4.914, 10.295, 13.016], [8.882, 1.222, 12.126], [6.244, 4.941, 6.689], [4.938, 7.596, 6.731], [1.471, 7.997, 8.376], [6.199, 8.6, 7.003], [1.042, 6.544, 5.852], [1.518, 5.007, 5.568], [0.704, 3.779, 6.288], [11.034, 7.626, 21.514], [8.075, 7.092, 15.186], [6.973, 6.186, 23.59], [10.473, 3.663, 23.4], [6.913, 10.098, 20.809], [8.722, 5.07, 23.882], [8.718, 8.949, 25.336], [8.662, 0.271, 21.753], [6.972, 3.661, 23.398], [9.456, 2.585, 20.217], [3.472, 6.185, 23.591], [5.43, 9.33, 19.442], [5.222, 5.071, 23.882], [1.721, -0.177, 23.868], [8.725, 6.51, 25.402], [10.346, 6.396, 20.176], [10.471, 0.942, 23.582], [4.9, 7.462, 21.101], [10.395, 9.108, 20.501], [3.474, 0.903, 19.975], [3.641, 0.436, 16.863], [5.22, 8.95, 25.339], [5.222, 6.51, 25.405], [3.742, 3.558, 20.728], [6.969, 8.914, 23.386], [5.22, 3.696, 25.351], [10.472, 6.188, 23.58], [5.22, 1.255, 25.396], [10.472, 8.916, 23.384], [6.973, 7.66, 24.972], [3.617, 5.735, 20.973], [5.14, -0.026, 21.763], [3.472, 8.911, 23.385], [6.975, 1.57, 17.327], [10.509, 0.657, 20.969], [1.852, -0.077, 21.768], [7.144, 5.938, 19.534], [1.721, 5.071, 23.88], [10.472, 7.658, 24.967], [1.723, 3.697, 25.352], [1.721, 1.254, 25.398], [10.925, 0.686, 18.976], [3.472, 7.66, 24.973], [3.471, 0.937, 23.58], [1.199, 2.438, 21.295], [1.621, -0.076, 17.357], [10.472, 2.404, 24.98], [6.971, 2.403, 24.978], [6.038, 3.009, 18.266], [10.255, 2.469, 18.307], [8.72, 3.696, 25.354], [8.693, 5.058, 21.763], [3.47, 3.661, 23.397], [5.401, 5.12, 21.811], [2.382, 7.636, 20.851], [5.22, -0.179, 23.866], [1.717, 6.509, 25.402], [6.971, 0.938, 23.584], [4.79, 9.457, 17.566], [3.075, 1.945, 21.576], [8.721, 1.254, 25.4], [3.678, 9.294, 20.593], [10.79, 8.919, 17.235], [1.288, 2.024, 17.06], [1.67, 5.25, 21.757], [1.72, 8.949, 25.338], [10.483, 4.321, 20.914], [8.721, -0.176, 23.867], [2.879, 9.136, 18.608], [6.577, 10.078, 16.789], [6.778, 6.597, 21.287], [3.472, 2.403, 24.976], [6.856, 6.72, 11.364], [9.189, 9.553, 15.319], [4.622, 7.812, 16.58], [9.722, 10.615, 12.937], [7.296, 3.625, 14.017], [0.499, 2.378, 14.643], [6.889, 3.12, 20.78], [5.787, 5.564, 17.504], [3.432, 2.961, 18.336], [8.861, 2.135, 16.878], [9.856, 4.96, 14.926], [11.099, 4.172, 18.92], [3.686, 5.642, 19.025], [0.966, 5.242, 12.675], [6.95, 9.293, 11.68], [8.816, 7.891, 18.675], [7.706, 8.307, 20.844], [1.588, 9.352, 13.063], [1.718, 6.785, 18.027], [6.201, 2.156, 15.585], [3.94, 1.61, 14.649], [5.599, 7.858, 14.314], [7.394, 0.707, 19.269], [1.354, -0.049, 15.29]]}, "run_times": ["melt and quench of 2 cells with the learned potential PET-MAD, 64 runs (168 atoms): 2,013 to 5,289 s each on 4 vCPUs (AMD EPYC, Intel Xeon).", "r²SCAN relaxation, 127 runs (168 atoms): 137 to 1,746 s each on 16 vCPUs (AMD EPYC, Intel Xeon).", "HSE06 single point, 4 runs (168 atoms): 495 to 1,125 s each on 16 vCPUs (AMD EPYC, Intel Xeon).", "r²SCAN relaxation (168 atoms): 643 s on 16 vCPUs (AMD EPYC)."]}